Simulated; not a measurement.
{"formula": "Cs3LiHg2F9", "space_group": "P-3m1", "property": "relaxed structure and formation energy", "method": {"name": "r²SCAN", "program": "dft", "known_error": "On oxides and halides in our tests, it missed measured formation enthalpies by 0.07 eV per atom and volumes by 1% on average. Its competing phases and elements may have used any of our builds. Put on one zero, their energies agreed within 0.13 meV per atom in nine of ten, but about one magnetic run in fifty ended in another state."}, "notes": ["A learned potential took the relaxation's first steps, and DFT finished it. No distortion of lower symmetry was looked for, except any that an order of spins or orbitals brings, so the crystal may be unstable against one.", "The values with spin–orbit coupling rest on a further run, with no atom moved and the spins started along c. All the others leave it out.", "The hull is built from a list of measured and predicted phases of these elements, in the same method. Most of those were relaxed by a learned potential and then loosely by DFT, which in a few left the potential's cell as it was.", "The states at the Fermi level are averaged over about 0.1 eV.", "A label such as Cs1 counts that element's sites, in the structure's order.", "The formation energy is relative to bcc Cs, bcc Li, solid Hg and F₂ molecules.", "Our list of phases has no other structure of this formula, so none was compared.", "Without a U, r²SCAN can turn an insulating oxide or halide with moments into a metal.", "r²SCAN can give a metal moments that are too large, or that the real one lacks, and can choose the wrong order."], "caution": "Some of these results are doubtful; see the notes after them.", "values": {"formation_energy_eV_per_atom": -2.318, "energy_above_hull_meV_per_atom": 17, "cohesive_energy_eV_per_atom": 3.15, "band_gap_eV": 0.0, "states_at_fermi_level_per_eV_per_atom": 0.17, "unenhanced_sommerfeld_coefficient_mJ_per_K2_per_mol_of_atoms": 0.4, "density_g_per_cm3": 6.25, "volume_Å3_per_atom": 17.32, "magnetic_order": "ferromagnetic", "kind_of_order_is_decided_in_this_method": false, "net_moment_μB_per_formula_unit": 1.0, "formation_energy_with_spin_orbit_eV_per_atom": -2.318, "band_gap_with_spin_orbit_eV": 0.0, "states_at_fermi_level_with_spin_orbit_per_eV_per_atom": 0.18, "dimensions_of_bonding": 3, "is_polar": false, "nearest_neighbours_Å": {"Li–F": 2.15, "Hg–F": 2.21, "Cs–F": 3.1}, "neighbours": {"Cs1": "12 F (6 at 3.11 and 6 at 3.12 Å) [CsF₁₂ cuboctahedron]", "Cs2": "12 F (3 at 3.10, 6 at 3.13 and 3 at 3.19 Å) [CsF₁₂ cuboctahedron]", "Li": "6 F at 2.15 Å [LiF₆ octahedron]", "Hg": "6 F (3 at 2.21 and 3 at 2.27 Å) [HgF₆ octahedron, angles 87 to 94°]", "F1": "2 Hg at 2.27 Å (180° apart) and 4 Cs (2 at 3.12 and 2 at 3.19 Å)", "F2": "1 Li at 2.15 Å, 1 Hg at 2.21 Å and 4 Cs (1 at 3.10, 1 at 3.11 and 2 at 3.13 Å)"}, "shortest_distances_of_other_pairs_Å": {"Cs–Hg": 3.67, "Cs–Li": 3.81}, "lowest_mixture_of_other_formulas": [{"formula": "Cs2HgF5", "space_group": "Pnma", "share_of_atoms": 0.533, "formation_energy_eV_per_atom": -2.209, "structure_is_by_analogy": true}, {"formula": "CsHgF3", "space_group": "Pm-3m", "share_of_atoms": 0.333, "formation_energy_eV_per_atom": -2.203, "structure_is_from": "the Materials Project"}, {"formula": "LiF", "space_group": "Fm-3m", "share_of_atoms": 0.133, "formation_energy_eV_per_atom": -3.171, "structure_is_from": "the Materials Project"}], "energy_above_that_mixture_meV_per_atom": 17}, "structure": {"cell": {"a": 6.25, "c": 7.682}, "sites": [["Cs", "1a", 0, 0, 0], ["Cs", "2d", "1/3", "2/3", 0.3422], ["Li", "1b", 0, 0, 0.5], ["Hg", "2d", "1/3", "2/3", 0.8197], ["F", "3e", 0.5, 0, 0], ["F", "6i", 0.1613, 0.8387, 0.6644]], "relaxed_in": "r²SCAN", "before_relaxation": {"source": "a calculated one from the Alexandria database", "space_group": "P-3m1", "cell": {"a": 6.372, "c": 7.832}, "sites": [["Cs", "1a", 0, 0, 0], ["Cs", "2d", "1/3", "2/3", 0.3428], ["Li", "1b", 0, 0, 0.5], ["Hg", "2d", "1/3", "2/3", 0.8202], ["F", "3e", 0.5, 0, 0], ["F", "6i", 0.1618, 0.8382, 0.6644]]}}, "notes_on_the_results": {"notes": ["Through its 6 F, Li shares corners with 6 Hg. Through its 6 F, Hg shares corners with 3 Li and 3 Hg (Hg–F–Hg 180°). That count leaves out Cs.", "The relaxed crystal is itself among the listed phases, one from Alexandria.", "The magnetic order is undecided, since the lowest states are too close to rank with confidence.", "The Hg ions lie on a symmetry axis and, by a rough count from the net moment, may have their d level partly filled, and no run started from a Jahn–Teller distortion that alternates from ion to ion. So r²SCAN could have missed a gap that needs such a distortion, or an order of the orbitals or charges.", "Its Fermi level lies about 0.2 eV below a gap of about 2.7 eV, with 1 hole between them for every 15 atoms."]}, "run_times": {"relaxation_and_ground_state": ["The learned potential PET-MAD, first guess at the structure, which DFT may not use (15 atoms): 8 s on 4 vCPUs (AMD EPYC).", "r²SCAN single point, 5 runs (15 atoms): from 9 s (135 k-points, light settings) to 28 s (135 k-points, spin-polarised, light settings) on 4 vCPUs (Intel Xeon), summing to 78 s.", "r²SCAN single point, 9 runs (spin-polarised): from 9 s (30 atoms, 72 k-points, light settings) to 35 s (30 atoms, 243 k-points) on 16 vCPUs, summing to 2.7 min.", "r²SCAN relaxation (15 atoms, 144 k-points, spin-polarised, 5 steps): 15 s on 16 vCPUs (Intel Xeon).", "r²SCAN single point with band energies, 2 runs (15 atoms, 486 k-points, spin-polarised): 15 s (bands at 18 k-points) and 32 s (bands at 117 k-points) on 16 vCPUs (Intel Xeon).", "r²SCAN single point with density of states (15 atoms, 100 k-points, 800-point k-mesh for the density of states, spin-polarised): 17 s on 16 vCPUs (Intel Xeon).", "r²SCAN+SOC single point with density of states (15 atoms, 100 k-points, 800-point k-mesh for the density of states): 54 s on 16 vCPUs (Intel Xeon).", "Together these used 84 vCPU-minutes."]}}